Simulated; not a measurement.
{"formula": "Bi2NiPtO6", "space_group": "R3", "property": "surface energy and band edges", "of": {"face": "(0 2 -2 1)", "terminations": ["Ni, with O at 0.32 Å and O at 1.10 Å beneath it as cut", "BiO, with O at 0.65 Å beneath it as cut"]}, "method": {"name": "r²SCAN+U (U = 2.4 eV on Ni) on a slab", "program": "dft"}, "notes": ["The cut isn't flat, but goes round some atoms.", "The cut breaks 9.6 Bi–O (2.33 to 2.44 Å), 7.7 Ni–O (2.04 to 2.11 Å) and 1.9 Pt–O (2.04 Å) bonds per nm², for the two new faces together.", "The slab's two sides differ, so its energy and stress are their means, and any pair of numbers is in the order of the terminations.", "With a U, the d or f electrons at a face may have several states, and no other was sought.", "The slab is bare and stoichiometric. A learned potential (PET-OMat) chose its cut and starting positions, from which r²SCAN+U relaxed it, with its middle held.", "The values leave out spin–orbit coupling.", "The remaining notes are on the crystal's structure and ground state.", "In our tests on oxides of divalent Mn or Ni, the gap in r²SCAN with a U was mostly too narrow, by up to 1.8 eV.", "r²SCAN+U can choose the wrong magnetic order, or give one to a crystal that really has none."], "caution": "Some of these results are doubtful; see the notes after them.", "structure": {"cell": {"a": 5.645, "c": 13.647}, "sites": [["Bi", "3a", 0, 0, 0], ["Bi", "3a", 0, 0, 0.4953], ["Ni", "3a", 0, 0, 0.2259], ["Pt", "3a", 0, 0, 0.7185], ["O", "9b", 0.097, 0.3536, 0.791], ["O", "9b", 0.0997, 0.7386, 0.2922]], "relaxed_in": "r²SCAN+U (U = 2.4 eV on Ni)", "starting_structure": "a calculated one from the Alexandria database", "slab": {"atoms": 160, "thickness_A": 19.2, "surface_cell": {"a": 9.66, "b": 11.29, "gamma": 73.0}}}, "values": {"mean_surface_energy_J_per_m2": null, "ionisation_energy_eV": null, "electron_affinity_eV": null}, "ground_state": {"method": "r²SCAN+U", "program": "dft", "energy_above_hull_meV_per_atom": 49, "magnetic_order": "antiferromagnetic"}, "notes_on_the_results": {"notes": ["The slab, or the cell that it's set against, may not have kept the crystal's state of spins and orbitals, since the slab has under a quarter of that cell's gap. So its figures are unreliable, and none is given as a value."], "on_the_method": {"known_error": "None applies, since it gives no value."}}, "run_times": {"this_property": ["The learned potential PET-OMat, first guess at the structure, which DFT may not use (20 atoms): 11 s on 4 vCPUs (AMD EPYC).", "The learned potential PET-OMat, screening and relaxations of candidate slabs, 8 runs: from 9 s (at most 96 atoms) to 5.8 min (at most 196 atoms, 4 faces) on 16 vCPUs (AMD EPYC), summing to 19 min.", "r²SCAN+U single point, 29 runs (spin-polarised): from 13 s (20 atoms, 56 k-points) to 30 min (60 atoms, 100 k-points, cell with vacuum) on 16 vCPUs, summing to 3.6 h.", "r²SCAN+U single point, 7 runs (spin-polarised, cell with vacuum): from 18 min to 29 min (both of those: 100 atoms, 60 k-points) on 32 vCPUs (Intel Xeon), summing to 2.6 h.", "r²SCAN+U relaxation in a fixed cell, 5 runs (spin-polarised, cell with vacuum): from 1.8 min (100 atoms, 4 k-points, 6 steps) to 25 min (100 atoms, 28 k-points, 11 steps) on 16 vCPUs, summing to 56 min.", "r²SCAN+U relaxation in a fixed cell (160 atoms, 16 k-points, spin-polarised, cell with vacuum, 6 steps): 20 min on 32 vCPUs (Intel Xeon).", "r²SCAN+U single point with band energies (160 atoms, 30 k-points, bands at 14 k-points, spin-polarised, cell with vacuum): 29 min on 32 vCPUs (Intel Xeon).", "r²SCAN+U single point with band energies (20 atoms, 32 k-points, bands at 1 k-point, spin-polarised): 15 s on 16 vCPUs (Intel Xeon).", "HSE06 single point, 2 runs (spin-polarised): 53 s (20 atoms, 32 k-points) and 24 min (60 atoms, 12 k-points, cell with vacuum) on 16 vCPUs.", "HSE06 single point, out of memory (100 atoms, 6 k-points, spin-polarised, cell with vacuum): 69 s on 16 vCPUs (Intel Xeon).", "Together these used 195 vCPU-hours.", "These runs were for 8 cuts of its faces together."]}}